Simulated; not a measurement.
{"subject": "In₂O₃ with Te on 3.12% of the In sites (9.5×10²⁰ cm⁻³)", "series": ["Dopants on 3.12% of the In sites of In₂O₃ (9.5×10²⁰ cm⁻³)", "Te on In in In₂O₃"], "host": {"name": "In₂O₃", "space_group": "Ia-3", "conventional_vectors_ang": {"a": [0.0, 0.0, -10.157], "b": [0.0, 10.157, 0.0], "c": [10.157, 0.0, 0.0]}, "about": "Its lattice was relaxed beforehand in our DFT code, with r²SCAN.", "conduction_edge_at": "Γ", "valence_edge_at": "0.19 of the way from Γ to H"}, "cell": {"about": "One neutral dopant in a periodic cell with the undoped lattice, so the dopants form an ordered array, all of them substitutional, with no pairs, clusters or compensating defects. It doesn't show whether so much can be dissolved, or how much of it would be active in a real sample. In particular, one neutral dopant can't form a negative DX centre by taking another's electron.", "formula": "In31O48Te", "nearest_dopants_apart_ang": 10.2, "vectors_ang": [[10.157, 0.0, 0.0], [0.0, 10.157, 0.0], [0.0, 0.0, 10.157]]}, "structure": {"method": "r²SCAN in VASP 6.6.1 (our patched build), on a k-mesh of 3×3×3, through Γ, with our own optimiser. PBEsol first relaxed 12 starts with no symmetry in a cell of 80 atoms: the dopant on each of the 2 distinct sites, and on the best one or two, with its neighbours moved out or in, with a bond broken in either of two ways, and shaken. r²SCAN then relaxed the lowest few there, each with the symmetry that it nearly had, and the best once more with no symmetry and a bond stretched. That search was repeated in a cell of 40 atoms, where free electrons cost more, and its best form, if new, was tried too. A form with less symmetry is taken only if it's lower by about 0.03 eV. In r²SCAN, a dopant whose valence differs from the replaced atom's began with a moment, and unless one is given lost it, or was lower without it. A hybrid's own relaxation, which wasn't run, might trap a carrier that this leaves free.", "known_error": "The search can miss a lower form for a dopant with two or more spare electrons. ", "site": "In 8b, beside 6 O", "point_group": "3", "keeps_the_site's_symmetry": false, "dopant's_move_ang": 0.09, "bonds_ang": ["O 2.030", "O 2.030", "O 2.030", "O 2.324", "O 2.324", "O 2.324"], "the_replaced_atom's_bonds_ang": ["O 2.183", "O 2.183", "O 2.183", "O 2.183", "O 2.183", "O 2.183"], "atoms_near_the_dopant_ang": ["Te 0.000 0.000 0.000", "O 1.282 -0.782 1.365", "O 1.365 1.282 -0.782", "O -0.782 1.365 1.282", "O -1.358 1.183 -1.470", "O 1.183 -1.470 -1.358", "O -1.470 -1.358 1.183", "In 2.299 -0.004 -2.529", "In -2.529 2.299 -0.004", "In -0.004 -2.529 2.299", "In 0.037 2.644 -2.181", "In -2.181 0.037 2.644", "In 2.644 -2.181 0.037", "In -2.850 0.064 -2.508", "In -2.508 -2.850 0.064", "In 0.064 -2.508 -2.850", "O -0.908 -3.567 -1.275", "O -1.275 -0.908 -3.567", "O -3.567 -1.275 -0.908", "In 2.593 2.930 0.076", "In 0.076 2.593 2.930", "In 2.930 0.076 2.593", "O 1.052 1.465 -3.632", "O 1.465 -3.632 1.052", "O -3.632 1.052 1.465", "O 1.391 1.014 3.714", "O 3.713 1.391 1.014", "O 1.014 3.713 1.391", "O 3.843 -0.912 -1.371", "O -0.913 -1.371 3.843", "O -1.371 3.843 -0.912"], "other_forms": [{"energy_over_it_eV": 0.13, "site": "In 8b, beside 6 O", "point_group": "-3", "keeps_the_site's_symmetry": true, "dopant's_move_ang": 0.0, "bonds_ang": ["O 2.176", "O 2.176", "O 2.176", "O 2.176", "O 2.176", "O 2.176"]}, {"energy_over_it_eV": 0.16, "site": "In 24d, beside 6 O", "point_group": "2", "keeps_the_site's_symmetry": true, "dopant's_move_ang": 0.02, "bonds_ang": ["O 2.092", "O 2.092", "O 2.209", "O 2.209", "O 2.250", "O 2.250"]}], "notes": ["Another site or form lies close, and the other methods might prefer it."]}, "lattice_strain": {"method": "r²SCAN in VASP 6.6.1 (our patched build): the doped cell's stress, less the undoped cell's and corrected for the plane waves' cutoff and the forces left on its atoms, over the host's stiffness. This is the strain that would free the cell, to first order, averaged over the dopant's orientations. It includes the free carriers' own effect. The bands below are at the undoped lattice, and the gap's further change is the undoped host's under this strain, in r²SCAN.", "known_error": "Against measured lattices, for 17 dopants in Si, Ge, diamond, GaAs, GaSb and two oxides, the median error in the strain over the dopants' density was 0.25 Å³, or 9%, with every sign right, which passed our check. In those oxides, Nb's in SrTiO₃ was 1% too large, and Sn's in In₂O₃ 37% too small. It has no layered host.", "mean_linear_strain_percent": 0.293, "linear_strain_over_the_dopants'_density_ang3": 3.07, "gap's_further_change_eV": -0.05}, "bands": {"method": "Each method is a self-consistent run in VASP 6.6.1 (our patched build) on the structure above, with a Gaussian smearing of 0.08 eV and no spin–orbit coupling. Our own script unfolds its orbitals by projecting them on the host's Bloch states. A doped cell's band edge is where most of the weight of the host's edge state has gone, so the dopant's own states may lie in the gap beyond it. Where the dopant splits degenerate states, an edge or valley is the mean of those that fold onto one k-point of the cell. Changes are from the same cell with no dopant, and an edge's own shift is against the mean potential at the cores of the host's atoms beyond the dopant's neighbours. A share on an atom is that of the weight within all the atoms' spheres. Carriers count as free where over half of their orbital (or 35%, if that gives a whole number of them) lies on the host's few states nearest the edge, or nearly all on its nearest dozen, and the edge itself holds some. Two filled orbitals that share one such state evenly count as one. The plane waves reach 430 eV, with the PAW files In_d_GW, O_GW and Te_GW. The undoped host's Fermi surface for that many carriers comes from fine k-meshes of its primitive cell, in the same method, at 0 K, and gives the rigid bands' values. The unfolded band's shift and slope at one pair of k-points then give the values with the dopant, and those with the same carriers in a uniform background in its place. Those points lie away from the array's Bragg planes, on HSE06's surface for the nearest of 0.5, 1, 2 or 3 carriers in the cell. An ordered array also slows an orbital just by mixing in the host's states that it folds nearby, as a random alloy wouldn't. So the slope is divided by that which the same mixture of up to 14 of the nearest would have in the rigid bands. The Fermi level and the edges keep the array's repulsion between those states, except among nearly level ones, whose mean is taken. The optical mass is ne²/ε₀ωp², with ωp unscreened, so a measured plasma edge lies lower by about √ε∞. It has no enhancement by phonons. None of these functionals has the carriers' dynamical screening, which narrows a real doped crystal's gap, and only the hybrid has part of their exchange. The absorption edge is the lowest vertical transition that the carriers don't block, whether or not it's allowed, with no excitons or band tails. The band that holds no carriers is taken to shift as its edge does. The array folds host states near the conduction edge onto each other, and the dopant's self-consistent potential mixes them. The scattering potential is the root-mean-square matrix element between those that first become nearly level, about 1.21 eV from the edge and 0.62 Å⁻¹ apart, times the cell's volume. Where a second band is nearly level at the same wavevector, the mean includes the element with it too, which may be zero by symmetry. In the Born approximation the rate of scattering between them goes as its square. It isn't a mobility, and says nothing of scattering between other states. It's left out where the dopant mixes them strongly with further levels. Levels are from the doped cell's valence edge, and their ranges are over the k-points that were run. The dopant's own are the states with over a quarter of their weight on it, within the energies that were looked at.", "known_error": "The masses missed our check against measured plasma energies: for 10 pairs of host and dopant, HSE06's median error was 32%, and the meta-GGAs' 19 to 34%. In HSE06, Mo in In₂O₃ got no mass, and counts as a miss. P in Ge was within 1%, Sn in In₂O₃ about 10% too light, C in GaAs 45% too heavy, and Nb in SrTiO₃ 65% too light. Two labs' masses for Al in ZnO themselves differ by a factor of 1.8. The rise of the absorption edge, or of the Fermi level over the valence edge, missed our check: for 10 donors in oxides and GaN, HSE06's was always above the measured one, by a median of 0.24 eV, or 82%, and the meta-GGAs' by 0.23 to 0.29 eV. It had the right order in 39 of the 41 pairs of one lab's samples that differ by over 0.05 eV. The gap's narrowing by carriers missed our check: for Si in β-Ga₂O₃ and Zn in GaAs, HSE06 gave only about 12% of that inferred from measurements, and the meta-GGAs about 5%. Which of a dopant's carriers are bound, and its own levels, weren't checked against measurements, and one dopant in a cell can't be a mixture of charge states. Mo on 6.25% of In₂O₃'s In sites has no free electrons here in HSE06, though measured Mo-doped films have 2 to 5×10²⁰ cm⁻³. In our tests on F in ZnO and Al in Si, a cutoff of 620 eV with finer grids moved the meta-GGAs' change of gap, Fermi level and mass by at most 1%. For Al in 54 atoms of Si, a finer k-mesh moved HSE06's by 3%, 1% and under 1%. The array's shape matters. For 147 dopants in two shapes of cell, scaled to one concentration, r²SCAN's change of gap differed by a median of 0.012 eV (28% of it), and for one in ten by over 0.04 eV, or more than its own size. Between two shapes of cell, for 120 donors and acceptors in r²SCAN, the dopant's effect on the Fermi level differed by a median of 0.006 eV (2% of its depth), and for one in ten by over 0.04 eV (9%). Its effect on the mass differed by under 4% of the mass for nine in ten.", "HSE06, a screened hybrid": {"k_mesh": "2×2×2, shifted off Γ", "spin": "It was run without spin.", "outcome": "Each dopant gives 1 free electron to the host's conduction band, or 9.5×10²⁰ cm⁻³.", "undoped_gap_eV": 2.587, "gap_change_eV": 0.285, "conduction_edge": {"shift_eV": 0.239, "weight_kept_percent": 74, "on_the_dopant_percent": 6.9, "split_between": [{"shift_eV": -1.64, "weight_percent": 24}, {"shift_eV": 0.239, "weight_percent": 74}]}, "valence_edge": {"shift_eV": -0.045, "weight_kept_percent": 92, "on_the_dopant_percent": 0.2}, "free_electrons": {"with_the_dopant": {"fermi_level_above_the_conduction_edge_eV": 0.966, "fermi_level_above_the_valence_edge_eV": 3.838, "absorption_edge's_rise_eV": 1.262, "optical_mass_in_electron_masses": 0.403, "unscreened_plasma_energy_eV": 1.81}, "undoped_in_a_uniform_background": {"gap_change_eV": -0.108, "fermi_level_above_the_conduction_edge_eV": 1.23, "absorption_edge's_rise_eV": 1.133, "optical_mass_in_electron_masses": 0.367, "unscreened_plasma_energy_eV": 1.89}, "undoped_with_rigid_bands": {"fermi_level_above_the_conduction_edge_eV": 1.201, "absorption_edge's_rise_eV": 1.211, "optical_mass_in_electron_masses": 0.374, "unscreened_plasma_energy_eV": 1.88, "states_at_the_fermi_level_per_eV_cm3": 1.5e+21}}, "band_at_the_fermi_surface": {"slope_over_the_undoped_band's": 0.93, "with_only_the_seven_nearest_put_down_to_the_array": 0.92, "with_the_array's_own_slowing": 0.86, "weight_kept_percent": 86, "on_the_dopant_percent": 2.8, "mostly_in_its_shell": "p", "on_the_replaced_atom_when_undoped_percent": 1.7}, "scattering_potential_for_electrons_eV_ang3": 170.0, "impurity_bands_in_the_gap": [{"mean_eV": 1.2, "range_eV": [0.99, 1.21], "filled_percent": 100, "on_the_dopant_percent": 25, "on_its_neighbours_percent": 58, "can_hold_electrons": 2}], "dopant's_own_levels": [{"shell": "s", "lies": "in the gap", "mean_eV": 1.2, "range_eV": [1.18, 1.2], "filled_percent": 100, "on_the_dopant_percent": 25}], "energies_looked_at_eV": [-1.2, 6.4]}, "r²SCAN, a meta-GGA": {"k_mesh": "3×3×3, through Γ", "spin": "It was run without spin.", "outcome": "Each dopant gives 1 free electron to the host's conduction band, or 9.5×10²⁰ cm⁻³.", "undoped_gap_eV": 1.647, "gap_change_eV": 0.46, "conduction_edge": {"shift_eV": 0.417, "weight_kept_percent": 61, "on_the_dopant_percent": 9.3, "split_between": [{"shift_eV": -0.965, "weight_percent": 37}, {"shift_eV": 0.417, "weight_percent": 61}]}, "valence_edge": {"shift_eV": -0.043, "weight_kept_percent": 92, "on_the_dopant_percent": 0.2}, "free_electrons": {"with_the_dopant": {"fermi_level_above_the_conduction_edge_eV": 0.868, "fermi_level_above_the_valence_edge_eV": 2.975, "absorption_edge's_rise_eV": 1.34, "optical_mass_in_electron_masses": 0.432, "unscreened_plasma_energy_eV": 1.75}, "undoped_in_a_uniform_background": {"gap_change_eV": -0.02, "fermi_level_above_the_conduction_edge_eV": 1.212, "absorption_edge's_rise_eV": 1.204, "optical_mass_in_electron_masses": 0.388, "unscreened_plasma_energy_eV": 1.84}, "undoped_with_rigid_bands": {"fermi_level_above_the_conduction_edge_eV": 1.207, "absorption_edge's_rise_eV": 1.219, "optical_mass_in_electron_masses": 0.389, "unscreened_plasma_energy_eV": 1.84, "states_at_the_fermi_level_per_eV_cm3": 1.6e+21}, "rigid_bands'_change_with_spin_orbit_coupling": {"fermi_level's_depth_eV": -0.001, "optical_mass_percent": 0}}, "band_at_the_fermi_surface": {"slope_over_the_undoped_band's": 0.9, "with_only_the_seven_nearest_put_down_to_the_array": 0.89, "with_the_array's_own_slowing": 0.82, "weight_kept_percent": 83, "on_the_dopant_percent": 2.9, "mostly_in_its_shell": "p", "on_the_replaced_atom_when_undoped_percent": 1.8}, "scattering_potential_for_electrons_eV_ang3": 170.0, "impurity_bands_in_the_gap": [{"mean_eV": 1.0, "range_eV": [0.72, 1.06], "filled_percent": 100, "on_the_dopant_percent": 23, "on_its_neighbours_percent": 57, "can_hold_electrons": 2}], "energies_looked_at_eV": [-1.1, 5.6]}, "TASK, a meta-GGA made for band gaps": {"k_mesh": "3×3×3, through Γ", "spin": "It was run without spin.", "outcome": "Each dopant gives 1 free electron to the host's conduction band, or 9.5×10²⁰ cm⁻³.", "undoped_gap_eV": 2.672, "gap_change_eV": 0.269, "conduction_edge": {"shift_eV": 0.225, "weight_kept_percent": 79, "on_the_dopant_percent": 5.2, "split_between": [{"shift_eV": -1.732, "weight_percent": 19}, {"shift_eV": 0.225, "weight_percent": 78}]}, "valence_edge": {"shift_eV": -0.045, "weight_kept_percent": 92, "on_the_dopant_percent": 0.2}, "free_electrons": {"with_the_dopant": {"fermi_level_above_the_conduction_edge_eV": 0.906, "fermi_level_above_the_valence_edge_eV": 3.847, "absorption_edge's_rise_eV": 1.189, "optical_mass_in_electron_masses": 0.433, "unscreened_plasma_energy_eV": 1.74}, "undoped_in_a_uniform_background": {"gap_change_eV": -0.053, "fermi_level_above_the_conduction_edge_eV": 1.119, "absorption_edge's_rise_eV": 1.081, "optical_mass_in_electron_masses": 0.394, "unscreened_plasma_energy_eV": 1.83}, "undoped_with_rigid_bands": {"fermi_level_above_the_conduction_edge_eV": 1.11, "absorption_edge's_rise_eV": 1.124, "optical_mass_in_electron_masses": 0.396, "unscreened_plasma_energy_eV": 1.82, "states_at_the_fermi_level_per_eV_cm3": 1.6e+21}}, "band_at_the_fermi_surface": {"slope_over_the_undoped_band's": 0.92, "with_only_the_seven_nearest_put_down_to_the_array": 0.91, "with_the_array's_own_slowing": 0.86, "weight_kept_percent": 87, "on_the_dopant_percent": 2.7, "mostly_in_its_shell": "p", "on_the_replaced_atom_when_undoped_percent": 1.7}, "scattering_potential_for_electrons_eV_ang3": 150.0, "impurity_bands_in_the_gap": [{"mean_eV": 1.14, "range_eV": [0.99, 1.18], "filled_percent": 100, "on_the_dopant_percent": 24, "on_its_neighbours_percent": 60, "can_hold_electrons": 2}], "energies_looked_at_eV": [-1.2, 6.4]}, "LAK, a meta-GGA made for gaps and bonding": {"k_mesh": "3×3×3, through Γ", "spin": "It was run without spin.", "outcome": "Each dopant gives 1 free electron to the host's conduction band, or 9.5×10²⁰ cm⁻³.", "undoped_gap_eV": 1.913, "gap_change_eV": 0.433, "conduction_edge": {"shift_eV": 0.39, "weight_kept_percent": 65, "on_the_dopant_percent": 8.7, "split_between": [{"shift_eV": -1.091, "weight_percent": 32}, {"shift_eV": 0.39, "weight_percent": 65}]}, "valence_edge": {"shift_eV": -0.042, "weight_kept_percent": 92, "on_the_dopant_percent": 0.2}, "free_electrons": {"with_the_dopant": {"fermi_level_above_the_conduction_edge_eV": 0.864, "fermi_level_above_the_valence_edge_eV": 3.21, "absorption_edge's_rise_eV": 1.307, "optical_mass_in_electron_masses": 0.435, "unscreened_plasma_energy_eV": 1.74}, "undoped_in_a_uniform_background": {"gap_change_eV": -0.006, "fermi_level_above_the_conduction_edge_eV": 1.174, "absorption_edge's_rise_eV": 1.178, "optical_mass_in_electron_masses": 0.391, "unscreened_plasma_energy_eV": 1.83}, "undoped_with_rigid_bands": {"fermi_level_above_the_conduction_edge_eV": 1.172, "absorption_edge's_rise_eV": 1.182, "optical_mass_in_electron_masses": 0.392, "unscreened_plasma_energy_eV": 1.83, "states_at_the_fermi_level_per_eV_cm3": 1.6e+21}}, "band_at_the_fermi_surface": {"slope_over_the_undoped_band's": 0.9, "with_only_the_seven_nearest_put_down_to_the_array": 0.89, "with_the_array's_own_slowing": 0.83, "weight_kept_percent": 84, "on_the_dopant_percent": 2.9, "mostly_in_its_shell": "p", "on_the_replaced_atom_when_undoped_percent": 1.8}, "scattering_potential_for_electrons_eV_ang3": 170.0, "impurity_bands_in_the_gap": [{"mean_eV": 1.11, "range_eV": [0.86, 1.16], "filled_percent": 100, "on_the_dopant_percent": 24, "on_its_neighbours_percent": 57, "can_hold_electrons": 2}], "energies_looked_at_eV": [-1.2, 5.8]}, "agreement": "The methods agree on the number of free carriers. At the undoped lattice the gap widens in HSE06, r²SCAN, TASK and LAK. Against the rigid bands', the optical mass changes by no more than 8% in HSE06, and rises in r²SCAN, TASK and LAK. That difference may be due to the correction for the array, rather than to the functionals."}, "run_times": ["PBEsol relaxation of a doped cell in VASP, 24 runs (40 to 80 atoms): 97 to 877 s each on 8 vCPUs (AMD EPYC, Intel Xeon).", "r²SCAN relaxation of a doped cell in VASP, 6 runs (40 to 80 atoms): 566 to 8,169 s each on 32 vCPUs (AMD EPYC, Intel Xeon).", "r²SCAN relaxation of a doped cell in VASP, 5 runs (40 atoms): 851 to 4,788 s each on 16 vCPUs (AMD EPYC).", "r²SCAN bands of the doped cell in VASP (80 atoms): 2,032 s on 32 vCPUs (AMD EPYC).", "r²SCAN bands of the undoped cell in VASP (80 atoms): 659 s on 32 vCPUs (AMD EPYC).", "r²SCAN bands of the undoped cell with carriers in a uniform background in VASP (80 atoms): 745 s on 32 vCPUs (AMD EPYC).", "TASK bands of the doped cell in VASP (80 atoms): 1,356 s on 32 vCPUs (AMD EPYC).", "the undoped cell's bands in VASP, with no result: 1,878 s on 32 vCPUs (Intel Xeon).", "TASK bands of the undoped cell in VASP (80 atoms): 966 s on 32 vCPUs (AMD EPYC).", "TASK bands of the undoped cell with carriers in a uniform background in VASP (80 atoms): 1,816 s on 32 vCPUs (AMD EPYC).", "LAK bands of the doped cell in VASP (80 atoms): 1,580 s on 32 vCPUs (AMD EPYC).", "LAK bands of the undoped cell in VASP (80 atoms): 661 s on 32 vCPUs (Intel Xeon).", "LAK bands of the undoped cell with carriers in a uniform background in VASP (80 atoms): 913 s on 32 vCPUs (AMD EPYC).", "HSE06 bands of the doped cell in VASP (80 atoms): 7,129 s on 32 vCPUs (Intel Xeon).", "HSE06 bands of the undoped cell in VASP (80 atoms): 4,072 s on 32 vCPUs (AMD EPYC).", "HSE06 bands of the undoped cell with carriers in a uniform background in VASP (80 atoms): 5,181 s on 32 vCPUs (Intel Xeon).", "r²SCAN stress of the doped cell in VASP (80 atoms): 1,986 s on 16 vCPUs (AMD EPYC).", "r²SCAN stress of the undoped cell in VASP (80 atoms): 1,470 s on 16 vCPUs (AMD EPYC)."]}